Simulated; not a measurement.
{"formula": "Ba3Pd9Sn2", "space_group": "Immm", "property": "electric field gradients and quadrupole couplings", "method": {"name": "r²SCAN", "program": "our DFT code", "known_error": "In our tests on 74 crystals, 83 quadrupole couplings of various elements lay typically 10% from the measured ones, and within 25% four times in five, though small ones can be far off."}, "notes": ["The gradients are for atoms at rest. Vzz is the tensor's principal value of largest size. A coupling is the size of eQVzz/h, for the isotope's tabulated quadrupole moment Q (Stone, IAEA, INDC(NDS)-0833, 2021). A site's number counts its element's sites in the structure's order.", "Spin–orbit coupling is left out, which can move the gradients at and beside Sn. In our tests it moved some heavy elements' by next to nothing, and Bi's in Bi₂Se₃ by over half."], "caution": "Some of these results are doubtful; see the notes after them.", "values": {"sites": {"Ba1": {"Vzz_1e21_V_per_m2": -16.3, "asymmetry": 0.07, "Vzz_axis": "along b", "isotope": "137Ba", "quadrupole_coupling_size_MHz": 92.8, "highest_NQR_line_MHz": 46.4}, "Ba2": {"Vzz_1e21_V_per_m2": -12.4, "asymmetry": 0.1, "Vzz_axis": "along b (towards a neighbouring Pd)", "isotope": "137Ba", "quadrupole_coupling_size_MHz": 70.7, "highest_NQR_line_MHz": 35.4}, "Pd1": {"Vzz_1e21_V_per_m2": -8.75, "asymmetry": 0.12, "isotope": "105Pd", "quadrupole_coupling_size_MHz": 140, "highest_NQR_line_MHz": 41.8}, "Pd2": {"Vzz_1e21_V_per_m2": 6.63, "asymmetry": 0.51, "isotope": "105Pd", "quadrupole_coupling_size_MHz": 106, "highest_NQR_line_MHz": 30.3}, "Pd3": {"Vzz_1e21_V_per_m2": 7.16, "asymmetry": 0.1, "isotope": "105Pd", "quadrupole_coupling_size_MHz": 114, "highest_NQR_line_MHz": 34.2}, "Sn": {"Vzz_1e21_V_per_m2": 12.6, "asymmetry": 0.68}}}, "structure": {"cell": {"a": 4.455, "b": 10.621, "c": 13.687}, "sites": [["Ba", "2a", 0, 0, 0], ["Ba", "4i", 0, 0, 0.2934], ["Pd", "2d", 0.5, 0, 0.5], ["Pd", "8l", 0, 0.2738, 0.1047], ["Pd", "8l", 0, 0.296, 0.3021], ["Sn", "4h", 0, 0.2024, 0.5]], "relaxed_in": "r²SCAN", "starting_structure": "a calculated one from the Alexandria database"}, "ground_state": {"method": "r²SCAN", "program": "our DFT code", "energy_above_hull_meV_per_atom": 86, "magnetic_order": "none"}, "notes_on_the_results": {"notes": ["The gradient at Pd1, Pd2 and Pd3 is what is left of large parts that cancel. In our repeats of gradients over 0.3 × 10²¹ V/m² that passed our other checks, our DFT code's and VASP's sizes differed by over a quarter at 3 of 36 sites of Pd and 12 of 55 of Pt.", "At Pd1, Pd2, Pd3 and Sn, a coarser mesh of k-points may change the gradient by up to a quarter, or by 0.04 × 10²¹ V/m² where it is small."]}, "run_times": {"this_property": ["Our DFT code, r²SCAN single point with electric field gradients, 2 runs (14 atoms): 21 s (288 k-points) and 45 s (576 k-points) on 16 vCPUs (Intel Xeon)."]}}